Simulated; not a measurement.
{"formula": "Ba3Ir2Ga", "space_group": "P2_1/c", "property": "plasma frequency and Fermi velocity", "method": {"name": "r²SCAN", "program": "The DFT code and BoltzTraP2 26.3.1", "known_error": "In our tests on 28 metals, its plasma frequencies missed the measured ones by 13% in the median and were mostly too high, most of all in the magnets Fe and FeSn, at 1.7 and 2.6 times the measured."}, "notes": ["BoltzTraP2 interpolated the bands from 1601 irreducible k-points. The sums over the Fermi surface are at 300 K, without spin–orbit coupling. The plasma frequency is Drude's, unscreened. All electrons are taken to have one mean free path λ, which isn't calculated. Correlations that make electrons heavier are left out."], "values": {"plasma_frequency_eV": 1.73, "rms_fermi_velocity_1e5_m_per_s": 2.75, "resistivity_times_mean_free_path_1e-16_ohm_m2": 52.0, "lowest_plasma_frequency_eV": 0.93, "highest_plasma_frequency_eV": 2.55, "resistivity_times_mean_free_path_along_best_axis_1e-16_ohm_m2": 26.6, "resistivity_times_mean_free_path_along_worst_axis_1e-16_ohm_m2": 139}, "structure": {"cell": {"a": 6.54, "b": 12.257, "c": 10.213, "beta": 108.93}, "sites": [["Ba", "4e", 0.1758, 0.2284, 0.3426], ["Ba", "4e", 0.2162, 0.5885, 0.9643], ["Ba", "4e", 0.2898, 0.5422, 0.5873], ["Ir", "4e", 0.2357, 0.5194, 0.2591], ["Ir", "4e", 0.3706, 0.1432, 0.6585], ["Ga", "4e", 0.4047, 0.6963, 0.3155]], "relaxed_in": "r²SCAN", "starting_structure": "a calculated one from the Alexandria database"}, "ground_state": {"method": "r²SCAN", "program": "dft", "energy_above_hull_meV_per_atom": 29, "magnetic_order": "none"}, "notes_on_the_results": {"notes": ["The plasma frequency is 2.55 eV along b, 1.26 at 14° from c and 0.93 at 14° from the normal to the bc plane, with a root mean square of 1.73. On their own k-mesh, these sums have 0.49 states per eV and atom at the Fermi level.", "The resistivity times λ is 26.6 × 10⁻¹⁶ Ω m² along b, 77.1 at 16° from c and 139 at 16° from the normal to the bc plane, with a harmonic mean of 52.0."]}, "run_times": {"this_property": ["r²SCAN single point with band energies, 11 runs (24 atoms, 60 k-points): from 32 s (bands at 38 k-points) to 2.5 min (bands at 592 k-points) on 16 vCPUs, summing to 20 min.", "BoltzTraP2, band interpolation and Boltzmann transport, 5 runs (24 atoms, 12 bands): from 2 s (38 irreducible k-points) to 11 s (1,601 irreducible k-points) on 4 vCPUs (Intel Xeon), summing to 20 s.", "Together these used 5.3 vCPU-hours."]}}